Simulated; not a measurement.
{"formula": "TlSr3RhO6", "space_group": "R-3c", "property": "band gap", "method": {"name": "HSE06, without phonons or spin–orbit coupling, but for the values that name the coupling", "program": "dft", "known_error": "In our tests on 13 compounds of Ru, Rh or Os without moments, to which it gave under 2.3 eV, HSE06's gap was always wider than the measured one, by 0.35 eV on average."}, "notes": ["The change that spin–orbit coupling makes to the gap is from HSE06 made self-consistent with it.", "Coordinates of k are in the reciprocal axes of the conventional cell."], "values": {"band_gap_eV": 1.91, "gap_type": "indirect", "valence_top_at": "zone-boundary point k = (0, 0.5, 1)", "conduction_bottom_at": "Γ", "least_direct_gap_eV": 2.05, "least_direct_gap_at": "Γ", "band_gap_with_spin_orbit_eV": 1.91, "least_direct_gap_with_spin_orbit_eV": 1.98}, "structure": {"cell": {"a": 9.594, "c": 11.82}, "sites": [["Tl", "6a", 0, 0, 0.25], ["Sr", "18e", 0.3675, 0, 0.25], ["Rh", "6b", 0, 0, 0], ["O", "36f", 0.0206, 0.1774, 0.3917]], "relaxed_in": "r²SCAN", "starting_structure": "a guess, made by putting other elements into another crystal's structure, and relaxing or resizing it with learned potentials"}, "ground_state": {"method": "r²SCAN", "program": "dft", "energy_above_hull_meV_per_atom": 0, "band_gap_eV": 0.89, "band_gap_with_spin_orbit_eV": 0.88, "magnetic_order": "none"}, "run_times": {"this_property": ["HSE06 single point with band energies, 2 runs (22 atoms): 31 s (3×3×3 k-mesh, bands at 1 k-point) and 52 s (54 k-points, bands at 2 k-points) on 16 vCPUs (Intel Xeon).", "HSE06+SOC single point with band energies (22 atoms, 3×3×3 k-mesh, bands at 1 k-point): 2.5 min on 32 vCPUs (Intel Xeon).", "Together these used 1.7 vCPU-hours."]}}